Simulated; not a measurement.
{"formula": "C26H42Cl4N4O", "space_group": "P1", "property": "refractive index and optical absorption", "method": {"name": "r²SCAN+rVV10 by independent particles, moved to HSE06's gap, without excitons, local fields, phonons or spin–orbit coupling", "program": "dft", "known_error": "In our tests on three crystals of molecules or rare-gas atoms the refractive index was 6 to 9% too high, partly because their relaxed cells are denser than the measured ones."}, "notes": ["Local fields, which are strong in a molecule or a molecular ion, would lower the index most along its bonds, and can halve the birefringence, though they hardly changed a carbonate's.", "The onsets rest on HSE06's gap, which is too narrow in such crystals, and leave out excitons, which lower a real edge and so take back much of that error, or reverse it. In our two tests, that gap lay 0.3 and 0.4 eV above the measured edge of absorption.", "Coordinates of k are in the reciprocal axes of the conventional cell.", "The remaining notes are on the crystal's structure and ground state.", "In a crystal of molecules, the gap in r²SCAN+rVV10 was typically 35 to 45% narrower than by G₀W₀ in our tests."], "structure": {"cell": {"a": 6.685, "b": 9.32, "c": 11.32, "alpha": 103.81, "beta": 91.97, "gamma": 97.9}, "sites": [["C", "1a", 0, 0, 0], ["C", "1a", -0.0257, 0.3861, 0.5194], ["C", "1a", 0.0221, 0.5169, 0.4633], ["C", "1a", 0.0584, 0.6668, 0.5571], ["C", "1a", 0.0912, 0.5071, 0.8879], ["C", "1a", 0.0828, 0.8008, 0.5002], ["C", "1a", 0.1454, 0.3077, 0.9781], ["C", "1a", 0.1223, 0.3376, 0.5825], ["C", "1a", 0.1208, 0.6862, 0.2745], ["C", "1a", 0.1549, 0.5247, 0.2607], ["C", "1a", 0.22, 0.4402, 0.9473], ["C", "1a", 0.2213, 0.7914, 0.3939], ["C", "1a", 0.4024, 0.5824, 0.4344], ["C", "1a", 0.4247, 0.7439, 0.4215], ["C", "1a", 0.5106, 0.0388, 0.057], ["C", "1a", 0.5295, 0.8743, 0.0437], ["C", "1a", 0.7303, 0.8526, 0.1028], ["C", "1a", 0.7342, 0.1844, 0.5552], ["C", "1a", 0.7858, 0.9731, 0.2222], ["C", "1a", 0.7781, 0.3087, 0.5077], ["C", "1a", 0.8018, 0.1323, 0.2044], ["C", "1a", 0.8208, 0.318, 0.8906], ["C", "1a", 0.8495, 0.0993, 0.9764], ["C", "1a", 0.9003, 0.8482, 0.0146], ["C", "1a", 0.888, 0.1396, 0.6153], ["C", "1a", 0.9437, 0.244, 0.9492], ["H", "1a", 0.0186, 0.7937, 0.0469], ["H", "1a", -0.0414, 0.6913, 0.2669], ["H", "1a", 0.0211, 0.447, 0.217], ["H", "1a", 0.0949, 0.9846, 0.9224], ["H", "1a", 0.0998, 0.057, 0.081], ["H", "1a", 0.1382, 0.608, 0.8583], ["H", "1a", 0.1428, 0.899, 0.5729], ["H", "1a", 0.1887, 0.1807, 0.6738], ["H", "1a", 0.1905, 0.6705, 0.6184], ["H", "1a", 0.1851, 0.7231, 0.1972], ["H", "1a", 0.2481, 0.2563, 0.0253], ["H", "1a", 0.2209, 0.3819, 0.3657], ["H", "1a", 0.2786, 0.391, 0.6007], ["H", "1a", 0.2513, 0.904, 0.3792], ["H", "1a", 0.2871, 0.4991, 0.2102], ["H", "1a", 0.3775, 0.4888, 0.9685], ["H", "1a", 0.4039, 0.8259, 0.0884], ["H", "1a", 0.427, 0.0822, 0.1357], ["H", "1a", 0.4248, 0.5755, 0.5285], ["H", "1a", 0.4408, 0.0582, 0.9749], ["H", "1a", 0.5029, 0.8179, 0.5048], ["H", "1a", 0.5132, 0.8129, 0.9478], ["H", "1a", 0.5095, 0.521, 0.3801], ["H", "1a", 0.5209, 0.753, 0.3465], ["H", "1a", 0.5757, 0.9217, 0.7194], ["H", "1a", 0.582, 0.1239, 0.5459], ["H", "1a", 0.6521, 0.7722, 0.7201], ["H", "1a", 0.662, 0.2764, 0.8626], ["H", "1a", 0.6847, 0.2461, 0.093], ["H", "1a", 0.6691, 0.9589, 0.2857], ["H", "1a", 0.6572, 0.3424, 0.459], ["H", "1a", 0.7061, 0.7434, 0.1243], ["H", "1a", 0.7129, 0.2, 0.2682], ["H", "1a", 0.7473, 0.0381, 0.8977], ["H", "1a", 0.7933, 0.4947, 0.8182], ["H", "1a", 0.8385, 0.778, 0.9255], ["H", "1a", 0.8682, 0.0433, 0.6541], ["H", "1a", 0.8931, 0.5147, 0.4002], ["H", "1a", 0.9298, 0.9611, 0.2649], ["H", "1a", 0.9581, 0.1878, 0.2152], ["H", "1a", 0.9285, 0.6714, 0.6133], ["H", "1a", 0.9331, 0.8179, 0.4685], ["O", "1a", 0.6956, 0.8721, 0.7085], ["N", "1a", 0.0746, 0.2184, 0.628], ["N", "1a", 0.1991, 0.4953, 0.3825], ["N", "1a", 0.713, 0.1348, 0.0817], ["N", "1a", 0.8963, 0.4446, 0.862], ["Cl", "1a", 0.3043, 0.1809, 0.3393], ["Cl", "1a", 0.3669, 0.082, 0.7617], ["Cl", "1a", 0.5582, 0.553, 0.7423], ["Cl", "1a", 0.6408, 0.457, 0.1484]], "relaxed_in": "r²SCAN+rVV10", "starting_structure": "a measured one from the Crystallography Open Database"}, "values": {"refractive_index_at_long_wavelengths": 1.69, "electronic_permittivity": 2.86, "refractive_index_at_589_nm": 1.72, "refractive_index_at_589_nm_by_polarisation": {"at 38° from c": 1.63, "at 16° from a": 1.76, "at 26° from b": 1.77}, "birefringence_at_long_wavelengths": 0.125, "birefringence_at_589_nm": 0.137, "abbe_number": 33, "onset_of_direct_absorption_at_1_per_μm_eV": 4.06, "onset_above_band_gap_eV": 0.01, "onset_of_direct_absorption_at_10_per_μm_eV": 4.35, "direct_absorption_at_589_nm_per_μm": 0, "efficiency_of_an_ideal_solar_cell_0.5_μm_thick_by_direct_absorption_percent": 0.0}, "ground_state": {"method": "r²SCAN+rVV10", "program": "dft", "energy_above_hull_meV_per_atom": 144, "magnetic_order": "none"}, "notes_on_the_results": {"notes": ["Every transition is moved up by 0.93 eV, which makes the least direct gap 4.06 eV, as in HSE06. That is also its band gap, to within 0.02 eV.", "The transition across r²SCAN+rVV10's least direct gap, at the zone-boundary point k = (0.5, −0.5, 0), is forbidden or nearly so: its Kane energy 2|p|²/m is under 0.01 eV. The first transition at that point whose mean Kane energy is 1 eV or more lies 1.57 eV higher.", "Some polarisation reaches 1 per μm at 4.06 eV, and at 4.36 eV all of them do, a spread of 0.30 eV. The first polarisation lies at 41° from a and the last at 53° from b, 83° apart.", "Up to 11 eV, the mean ε₂, smoothed by 0.1 eV, has 5 peaks, of which the lowest in energy and the most prominent are 0.75 at 4.5 eV, 1.4 at 5.6 eV, 1.7 at 6.1 eV and 1.6 at 6.6 eV.", "The remaining notes are on the crystal's structure and ground state.", "Its volume ends 6% smaller than in the measured structure from which it began. The calculation leaves out thermal and zero-point expansion."]}, "run_times": {"this_property": ["HSE06 single point with band energies (77 atoms, 12 k-points, bands at 6 k-points): 51 s on 32 vCPUs (Intel Xeon).", "r²SCAN+rVV10 single point with independent-particle optics (77 atoms, 30 k-points, 273 bands, k·p interpolation between the k-points): 83 s on 16 vCPUs (Intel Xeon).", "r²SCAN+rVV10 single point with independent-particle optics (77 atoms, 30 k-points, 1 k-point for the optics, 104 empty bands): 2.2 min on 16 vCPUs (Intel Xeon).", "Together these used 84 vCPU-minutes."]}}